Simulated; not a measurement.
{"formula": "RbCe2Se6", "space_group": "Immm", "property": "magnetic ground state among collinear orders", "method": {"name": "r²SCAN+rVV10", "program": "dft", "known_error": "On compounds of Ce, Yb and the actinides in our tests, it told rightly whether a magnet has a net moment or is an antiferromagnet in 29 of 41, and gave moments to 30 of 43 that have no magnetic order. Its competing phases and elements may have used any of our builds. Put on one zero, their energies agreed within 0.13 meV per atom in nine of ten, but about one magnetic run in fifty ended in another state."}, "notes": ["The moments are spins alone, and a site's is that within a sphere whose radius is about 0.4 of its atom's shortest bond.", "A label such as Se1 counts that element's sites, in the structure's order.", "The polarisation is averaged over about 0.1 eV.", "r²SCAN leaves the 4f electron of trivalent Ce at the Fermi level, which can make an insulator a metal. A partly filled 4f shell has several states in r²SCAN, and a calculation can end in one that is up to 0.1 eV per atom above the lowest.", "r²SCAN+rVV10 can give a metal moments that are too large, or that the real one lacks, and can choose the wrong order.", "The moment on Ce is the spin alone, without the orbital moment, which opposes the spin and is usually larger."], "caution": "Some of these results are doubtful; see the notes after them.", "structure": {"cell": {"a": 4.221, "b": 5.728, "c": 21.9}, "sites": [["Rb", "2a", 0, 0, 0], ["Ce", "4j", 0.5, 0, 0.315], ["Se", "4i", 0, 0, 0.2223], ["Se", "8l", 0, 0.2061, 0.3967]], "relaxed_in": "r²SCAN+rVV10", "starting_structure": "a calculated one, made by putting other elements into a structure from the Materials Project or the Crystallography Open Database and relaxing it with the learned potential PET-OMat"}, "values": {"magnetic_order": "ferromagnetic", "kind_of_order_is_decided_in_this_method": false, "net_moment_μB_per_formula_unit": 1.0, "magnetisation_T": 0.044, "site_moments_μB": {"Ce": 0.57, "Se1": -0.04}, "spin_polarisation_at_fermi_level_percent": 100, "whole_band_gap_of_the_insulating_spin_eV": 1.47}, "ground_state": {"method": "r²SCAN+rVV10", "program": "dft", "energy_above_hull_meV_per_atom": 0}, "notes_on_the_results": {"notes": ["The magnetic order is undecided, since the lowest states are too close to rank with confidence. One of them has opposed spins and no net moment, and the values are for another. The pairs that Se bridges at over 140° are Ce–Se–Ce at 5.73 Å (148°).", "No state is clearly lower than this one, of those found from 14 collinear starts. With the two compared states relaxed and with the full k-points, the best other state, in which the share of Ce–Ce pairs that are opposed is none at 4.22 Å, all at 4.55 Å, none at 5.73 Å and all at 8.10 Å, lies 0.1 meV per Ce lower. That is so slight that parallel spins are shown by convention.", "In its magnetic order, a distortion shifts atoms by up to 0.02 Å, which is averaged out in the structure that is given.", "It is a half-metal, with its gap in the minority spin.", "The search for the ground state has two passes, and its times and messages cover both. That descent is used where it ends clearly lower. The competing phases had no such descent, so a magnetic one may have a lower state too, which would raise the crystal against it. Other runs, those with parallel spins too, may have ended in higher fillings of the orbitals with no warning, so the differences between the magnetic orders can be off either way.", "The filling of the orbitals can lower the symmetry, and so split sites and k-points that would be equivalent. The space group, polarity and names of k-points here are those of the structure with any slight distortion averaged out. To within 0.01 Å, the relaxed atoms themselves have the space group P-1."]}}